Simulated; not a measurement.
{"formula": "LaIrGe", "space_group": "P6_3/mmc", "property": "Mössbauer parameters", "of": {"nucleus": "193Ir"}, "method": {"name": "r²SCAN", "program": "dft", "known_error": "These runs use's own PAW data, which differ from the ground state's."}, "notes": ["Spin–orbit coupling is left out, which can move the gradients at and beside Ir. In our tests it moved some heavy elements' by next to nothing, and Bi's in Bi₂Se₃ by over half."], "caution": "The crystal's structure or ground state is in some doubt; see the notes after the results.", "values": {"sites": {"Ir": {"isomer_shift_mm_per_s": 0.92, "quadrupole_splitting_mm_per_s": 4.34, "Vzz_1e21_V_per_m2": 28.1, "asymmetry": 0, "Vzz_axis": "along c"}}}, "structure": {"cell": {"a": 4.258, "c": 8.607}, "sites": [["La", "2a", 0, 0, 0], ["Ir", "2c", "1/3", "2/3", 0.25], ["Ge", "2d", "1/3", "2/3", 0.75]], "relaxed_in": "r²SCAN", "starting_structure": "a calculated one from the Alexandria database"}, "ground_state": {"method": "r²SCAN", "program": "dft", "energy_above_hull_meV_per_atom": 33, "magnetic_order": "none"}, "notes_on_the_results": {"notes": ["The parameters are for atoms at rest. Velocities are for the γ ray of 73 keV. The splitting has the sign of eQVzz, for the ground level's tabulated quadrupole moment Q of +751 mb (Stone, IAEA, INDC(NDS)-0833, 2021).", "By Löwdin's projections in the DFT code, Ir's d orbitals hold 8.10 electrons, and dxy + dx²−y² − (dxz + dyz)/2 − dz² is −0.10, with z along the axis of Vzz. These counts move charge from anions to cations, so they compare only between sites with like neighbours, and to about 0.03 electron. A positive imbalance makes Vzz more positive, but uneven p orbitals, which aren't counted, often outweigh it.", "The isomer shift is against Ir metal, from the density at the nucleus by a straight line that is fitted to the measured shifts of 7 sites. So few sites make the known error itself unsure, and five of them are complex ions, which we calculated in salts of our own choice.", "The remaining notes are on the crystal's structure and ground state.", "The crystal lies 33 meV per atom above another structure of this formula, one built by analogy with a form of LaIrSi, in space group P2_13.", "Another structure of this formula, one from the Materials Project in space group I4_1md, lies 26 meV per atom below the crystal."]}, "run_times": {"this_property": ["r²SCAN single point with electric field gradients (6 atoms, 3,610 k-points): 88 s on 4 vCPUs (Intel Xeon).", "r²SCAN single point with electric field gradients on a coarser k-mesh as a check (6 atoms, 1,800 k-points): 31 s on 4 vCPUs (Intel Xeon).", "r²SCAN single point (6 atoms, 864 k-points): 25 s on 4 vCPUs (Intel Xeon).", "Together these used 9.6 vCPU-minutes."]}}